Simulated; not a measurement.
{"formula": "Mn3VCl8", "space_group": "R-3m", "property": "band gap", "method": {"name": "HSE06, without phonons or spin–orbit coupling", "program": "dft", "known_error": "In our tests on 44 magnetic insulators of 3d metals, HSE06 missed the measured gap, mostly an edge of absorption, by 0.7 eV on average, and was usually too wide."}, "notes": ["Whether the gap is direct is judged in the zone of the magnetic cell, which is twice as large as the crystal's primitive cell and folds its bands.", "Excitations within a partly filled d shell can absorb light far below this gap.", "The remaining notes are on the crystal's structure and ground state.", "r²SCAN+U+rVV10 can choose the wrong magnetic order, or give one to a crystal that really has none."], "caution": "The crystal's structure or ground state is in some doubt; see the notes after the results.", "structure": {"cell": {"a": 7.32, "c": 17.476}, "sites": [["Mn", "9d", 0.5, 0, 0.5], ["V", "3b", 0, 0, 0.5], ["Cl", "6c", 0, 0, 0.2465], ["Cl", "18h", 0.1642, 0.8358, 0.5796]], "relaxed_in": "r²SCAN+U+rVV10 (U = 1.7 eV on Mn and 1 eV on V)", "starting_structure": "a calculated one from the Alexandria database"}, "values": {"band_gap_eV": 3.86, "gap_type": "indirect", "least_direct_gap_eV": 3.92, "sizes_of_the_largest_moments_within_atomic_spheres_μB": {"Mn": 4.49, "V": 2.5}}, "ground_state": {"method": "r²SCAN+U+rVV10", "program": "dft", "energy_above_hull_meV_per_atom": 0, "band_gap_eV": 3.05, "magnetic_order": "antiferromagnetic", "kind_of_order_is_decided_in_this_method": false}, "notes_on_the_results": {"notes": ["The remaining notes are on the crystal's structure and ground state.", "The magnetic order is undecided, since the lowest states are too close to rank with confidence.", "The gap depends on the order: in r²SCAN+U+rVV10 and on the same k-points, another state, with a net moment of 12.0 μB per formula unit, has a gap that is 0.10 eV narrower."]}, "run_times": {"this_property": ["HSE06 single point with band energies (24 atoms, 16 k-points, bands at 2 k-points, spin-polarised): 66 s on 16 vCPUs (AMD EPYC)."]}}